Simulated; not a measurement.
{"formula": "Hf3TiSb2P2", "space_group": "P3m1", "property": "optical response and colour of a metal", "method": {"name": "r²SCAN", "program": "dft", "known_error": "In our tests on 21 metals, its reflectance near 633 nm missed the measured one by 4 percentage points in the median, but by 19 to 28 in copper, TiN and AuAl₂, and in an earlier test by 38 in VN."}, "notes": ["The spectrum is that of independent particles, without local fields or spin–orbit coupling. The free electrons' damping isn't calculated, but taken as 0.1 eV. The transitions between bands are smeared by 0.1 eV, and their lifetimes, which would smooth peaks and dips, are left out.", "A reflectance is a flat surface's at normal incidence, and the colour is that of its mirror reflection in daylight. They and ε are means over polarisations. The film is free-standing and has that mean ε, and the sunlight is AM1.5G. The sphere is far smaller than the wavelength, and a value for a range is a mean over photon energy. The dip is the lowest clear local minimum from 390 to 750 nm, and its place is only rough.", "The lowest plasmon is taken as the first energy at which ε₁ rises through zero with an ε₂ under 2, or under 5 if that zero is sharp. The strongest peak of energy loss can lie far higher. Over 8 eV ε₁ often grazes zero, so the plasmon can be many eV wide, and another zero could have counted. Its energy hasn't been tested against measurement."], "structure": {"cell": {"a": 3.767, "c": 12.967}, "sites": [["Hf", "1a", 0, 0, 0], ["Hf", "1a", 0, 0, 0.3005], ["Hf", "1b", "1/3", "2/3", 0.5106], ["Ti", "1b", "1/3", "2/3", 0.8018], ["Sb", "1a", 0, 0, 0.6619], ["Sb", "1b", "1/3", "2/3", 0.1505], ["P", "1c", "2/3", "1/3", 0.4055], ["P", "1c", "2/3", "1/3", 0.8944]], "relaxed_in": "r²SCAN", "starting_structure": "a calculated one from the Open Quantum Materials Database"}, "values": {"unscreened_plasma_energy_of_free_electrons_eV": 2.39, "least_unscreened_plasma_energy_over_polarisations_eV": 2.08, "polarisation_of_plasmon_and_onset": "across c", "lowest_plasmon_eV": 18.85, "interband_onset_eV": null, "reflectance_percent": {"450 nm": 43, "550 nm": 44, "633 nm": 45, "650 nm": 46}, "permittivity_at_633_nm": {"ε1": 4.6, "ε2": 15}, "dip_in_reflectance": {"wavelength_nm": 460, "reflectance_percent": 43}, "interband_ε2": {"0.5 eV": 57, "0.75 eV": 43, "1 eV": 34, "1.25 eV": 27, "1.5 eV": 22, "2 eV": 15, "3 eV": 17, "5 eV": 8.9}, "colour_CIELAB": {"L*": 72, "a*": 1, "b*": 1, "C*": 1}, "sunlight_absorbed_by_an_opaque_piece_percent": 48, "daylight_through_a_10_nm_film_percent": 29, "width_of_hyperbolic_range_eV": 0.0, "absorption_of_a_small_sphere_in_water_um2_per_um3": {"400 to 700 nm": 12, "700 to 1350 nm": 5.9}, "mean_interband_ε2_from_800_to_2500_nm": 35}, "ground_state": {"method": "r²SCAN", "program": "dft", "energy_above_hull_meV_per_atom": 3, "magnetic_order": "none"}, "notes_on_the_results": {"notes": ["The free electrons' plasma energy is 2.39 eV (2.5 across c and 2.1 along c). The plasmon is given for light polarised across c, where the crystal conducts best. That polarisation's ε₁ first rises through zero at 0.69 eV, but with an ε₂ of 46 that is too damped to count as a plasmon. The lowest zero that is sharp, or has little loss, is the plasmon at 18.85 eV.", "Up to 8 eV, the mean ε₂ of the transitions between bands has a local peak of 20 at 3.2 eV. For light polarised across c, the ε₂ of the transitions between bands is already over 1 at 0.3 eV, the lowest energy that is looked at, so no onset is given. A clear window, in which it stays under 1 just above the plasmon, is looked for only where the plasmon lies under 5 eV.", "At 633 nm, depending on the polarisation, it reflects 43% across c and 49% along c, a contrast of 7 points by the unrounded values.", "The absorption of a small sphere of it in water has no strong, clear peak between 0.5 and 5 eV, but rises to 52 μm² per μm³ by 5 eV. The sphere's plasmon needs ε₁ near −3.5 and a small ε₂.", "From 4.50 eV to 5.01 eV, ε₁ is negative for one polarisation and positive for another, and that is the widest of several such stretches. But to count as hyperbolic it has to be larger in size than ε₂ in both, and no such range is 0.05 eV wide. Within that stretch it comes nearest at 4.68 eV, where ε is −1.3 + 9.4i across c and 0.39 + 9.9i along c."]}, "run_times": {"this_property": ["r²SCAN single point with independent-particle optics (8 atoms, 576 k-points, 133 bands, k·p interpolation between the k-points): 2.1 min on 4 vCPUs (AMD EPYC)."]}}